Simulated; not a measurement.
{"formula": "Ba2NiGa", "space_group": "R3m", "property": "magnetic ground state among collinear orders", "method": {"name": "r²SCAN+rVV10", "program": "dft", "known_error": "On metals of V to Ni other than oxides and halides in our tests, it told rightly whether a magnet has a net moment or is an antiferromagnet in 82 of 96, made strong magnets' net moments 14% too large on average, and gave moments to 13 of 22 that have no magnetic order. Its competing phases and elements may have used any of our builds. Put on one zero, their energies agreed within 0.13 meV per atom in nine of ten, but about one magnetic run in fifty ended in another state."}, "notes": ["The moments are spins alone, and a site's is that within a sphere whose radius is about 0.4 of its atom's shortest bond."], "caution": "Some of these results are doubtful; see the notes after them.", "values": {"magnetic_order": "antiferromagnetic", "kind_of_order_is_decided_in_this_method": true, "net_moment_μB_per_formula_unit": 0.0, "site_moments_μB": {"Ni": [0.06, -0.06]}, "list_of_orders": [{"order": "the ground state's order", "energy_meV_per_magnetic_atom": -22}, {"order": "parallel spins", "energy_meV_per_magnetic_atom": 0}, {"order": "no moments", "energy_meV_per_magnetic_atom": 9.3}]}, "structure": {"cell": {"a": 4.327, "c": 25.979}, "sites": [["Ba", "3a", 0, 0, 0], ["Ba", "3a", 0, 0, 0.1677], ["Ni", "3a", 0, 0, 0.4173], ["Ga", "3a", 0, 0, 0.7505]], "relaxed_in": "r²SCAN+rVV10", "starting_structure": "a calculated one from the Alexandria database"}, "ground_state": {"method": "r²SCAN+rVV10", "program": "dft", "energy_above_hull_meV_per_atom": 44}, "notes_on_the_results": {"notes": ["By their coarse meshes of k-points, the list's energies can be several meV off.", "Spins are opposed in 2/3 of the Ni–Ni pairs at 4.33 Å. The spins form alternating (012) layers, 3.6 Å apart. Only some starts reach its moments, and DFT often gives such a metal moments that the real one lacks, so this one's may not be real.", "This is the lowest state found from four collinear starts. The list's distances and energies, per Ni, are from rougher runs with fewer k-points, on the structure relaxed from parallel spins. With the two compared states relaxed and with the full k-points, this state lies 24 meV per Ni below parallel spins. Most of the moment lies outside the spheres of the atoms that count as magnetic, so these energies aren't couplings between those atoms' spins.", "In its magnetic order, a distortion strains the crystal by up to 2.9% and shifts atoms by up to 0.08 Å, which is averaged out in the structure that is given."]}}